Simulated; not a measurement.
{"formula": "Y2PdAg6", "space_group": "C2/m", "property": "optical response and colour of a metal", "method": {"name": "r²SCAN", "program": "dft", "known_error": "In our tests on 21 metals, its reflectance near 633 nm missed the measured one by 4 percentage points in the median, but by 19 to 28 in copper, TiN and AuAl₂, and in an earlier test by 38 in VN."}, "notes": ["The spectrum is that of independent particles, without local fields or spin–orbit coupling. The free electrons' damping isn't calculated, but taken as 0.1 eV. The transitions between bands are smeared by 0.1 eV, and their lifetimes, which would smooth peaks and dips, are left out.", "A reflectance is a flat surface's at normal incidence, and the colour is that of its mirror reflection in daylight. They and ε are means over polarisations. The film is free-standing and has that mean ε, and the sunlight is AM1.5G. The sphere is far smaller than the wavelength, and a value for a range is a mean over photon energy.", "r²SCAN puts the filled d bands of Ag too high, so any transitions from them begin too low, in a true metal by some tenths of an eV.", "The lowest plasmon is taken as the first energy at which ε₁ rises through zero with an ε₂ under 2, or under 5 if that zero is sharp. The strongest peak of energy loss can lie far higher. Over 8 eV ε₁ often grazes zero, so the plasmon can be many eV wide, and another zero could have counted. Its energy hasn't been tested against measurement."], "structure": {"cell": {"a": 13.581, "b": 3.99, "c": 6.966, "beta": 112.17}, "sites": [["Y", "4i", 0.4413, 0, 0.6889], ["Pd", "2a", 0, 0, 0], ["Ag", "4i", 0.1109, 0, 0.6738], ["Ag", "4i", 0.2307, 0, 0.3226], ["Ag", "4i", 0.3293, 0, 0.0015]], "relaxed_in": "r²SCAN", "starting_structure": "a calculated one from the Alexandria database"}, "values": {"unscreened_plasma_energy_of_free_electrons_eV": 4.48, "least_unscreened_plasma_energy_over_polarisations_eV": 4.11, "polarisation_of_plasmon_and_onset": "in the direction in which the crystal conducts best", "lowest_plasmon_eV": 9.57, "interband_onset_eV": null, "reflectance_percent": {"450 nm": 48, "550 nm": 51, "633 nm": 57, "650 nm": 58}, "permittivity_at_633_nm": {"ε1": -5.9, "ε2": 13}, "interband_ε2": {"0.5 eV": 56, "0.75 eV": 33, "1 eV": 29, "1.25 eV": 24, "1.5 eV": 21, "2 eV": 12, "3 eV": 8.1, "5 eV": 6.1}, "plasmonic_quality_−ε1/ε2_at_633_nm": 0.45, "colour_CIELAB": {"L*": 77, "a*": 2, "b*": 4, "C*": 5}, "sunlight_absorbed_by_an_opaque_piece_percent": 40, "daylight_through_a_10_nm_film_percent": 35, "width_of_hyperbolic_range_eV": 0.0, "absorption_of_a_small_sphere_in_water_um2_per_um3": {"400 to 700 nm": 24, "700 to 1350 nm": 6.2}, "mean_interband_ε2_from_800_to_2500_nm": 29}, "ground_state": {"method": "r²SCAN", "program": "dft", "energy_above_hull_meV_per_atom": 68, "magnetic_order": "none"}, "notes_on_the_results": {"notes": ["The free electrons' plasma energy is 4.48 eV (4.7 at 22° from a, 4.6 along b and 4.1 at 44° from c). The plasmon is given for light polarised in the direction in which the crystal conducts best. That polarisation's ε₁ first rises through zero at 2.84 eV, but with an ε₂ of 9.2 that is too damped to count as a plasmon. The lowest zero that is sharp, or has little loss, is the plasmon at 9.57 eV.", "For light polarised in the direction in which the crystal conducts best, the ε₂ of the transitions between bands is already over 1 at 0.3 eV, the lowest energy that is looked at, so no onset is given. A clear window, in which it stays under 1 just above the plasmon, is looked for only where the plasmon lies under 5 eV.", "At 633 nm, by axis, ε is −8.8 + 12i along b, −7.4 + 17i along c and −1.6 + 11i perpendicular to the bc plane. Depending on the polarisation, the reflectance runs from 47 to 64%, a contrast of 17 points.", "The absorption of a small sphere of it in water has no strong, clear peak between 0.5 and 5 eV, but rises to 76 μm² per μm³ by 5 eV. The sphere's plasmon needs ε₁ near −3.5 and a small ε₂.", "From 2.11 eV to 4.00 eV, ε₁ is negative for one polarisation and positive for another, and that is the widest of several such stretches. But to count as hyperbolic it has to be larger in size than ε₂ in both, and no such range is 0.05 eV wide. Within that stretch it comes nearest at 2.44 eV, where ε is −4.4 + 8.8i along b and 2.8 + 11i nearly perpendicular to the bc plane."]}, "run_times": {"this_property": ["r²SCAN single point with independent-particle optics (9 atoms, 384 k-points, 145 bands, k·p interpolation between the k-points): 3.7 min on 4 vCPUs (Intel Xeon)."]}}